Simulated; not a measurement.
{"formula": "Mg4ZrPt5", "space_group": "P4/mmm", "property": "plasma frequency and Fermi velocity", "method": {"name": "r²SCAN", "program": "The DFT code and BoltzTraP2 26.3.1", "known_error": "In our tests on 28 metals, its plasma frequencies missed the measured ones by 13% in the median and were mostly too high, most of all in the magnets Fe and FeSn, at 1.7 and 2.6 times the measured."}, "notes": ["BoltzTraP2 interpolated the bands from 3168 irreducible k-points. The sums over the Fermi surface are at 300 K, without spin–orbit coupling. The plasma frequency is Drude's, unscreened. All electrons are taken to have one mean free path λ, which isn't calculated. Correlations that make electrons heavier are left out.", "These are the figures of the magnetic order that is given, and can change much with that order."], "caution": "The crystal's structure or ground state is in some doubt; see the notes after the results.", "values": {"plasma_frequency_eV": 5.17, "rms_fermi_velocity_1e5_m_per_s": 6.69, "resistivity_times_mean_free_path_1e-16_ohm_m2": 14.2, "lowest_plasma_frequency_eV": 4.81, "highest_plasma_frequency_eV": 5.81, "resistivity_times_mean_free_path_along_best_axis_1e-16_ohm_m2": 12.3, "resistivity_times_mean_free_path_along_worst_axis_1e-16_ohm_m2": 15.3}, "structure": {"cell": {"a": 3.026, "c": 17.49}, "sites": [["Mg", "2g", 0, 0, 0.21], ["Mg", "2g", 0, 0, 0.4032], ["Zr", "1a", 0, 0, 0], ["Pt", "1d", 0.5, 0.5, 0.5], ["Pt", "2h", 0.5, 0.5, 0.1095], ["Pt", "2h", 0.5, 0.5, 0.3058]], "relaxed_in": "r²SCAN", "starting_structure": "a calculated one from the Alexandria database"}, "ground_state": {"method": "r²SCAN", "program": "dft", "energy_above_hull_meV_per_atom": 42, "magnetic_order": "antiferromagnetic", "kind_of_order_is_decided_in_this_method": false}, "notes_on_the_results": {"notes": ["The plasma frequency is 4.81 eV in the ab plane and 5.81 along c, with a root mean square of 5.17. On their own k-mesh, these sums have 0.37 states per eV and atom at the Fermi level.", "The resistivity times λ is 15.3 × 10⁻¹⁶ Ω m² in the ab plane and 12.3 along c, with a harmonic mean of 14.2.", "The remaining notes are on the crystal's structure and ground state.", "The magnetic order is undecided, since the lowest states are too close to rank with confidence. DFT often gives a metal weak moments that the real one lacks, so this one's may not be real."]}, "run_times": {"this_property": ["r²SCAN single point with band energies, 31 runs (20 atoms, 256 k-points, spin-polarised): from 49 s (bands at 256 k-points) to 2.0 min (bands at 249 k-points) on 16 vCPUs, summing to 35 min.", "BoltzTraP2, band interpolation and Boltzmann transport, 5 runs (20 atoms): from 13 s (50 bands, 42 irreducible k-points) to 55 s (52 bands, 1,248 irreducible k-points) on 4 vCPUs (AMD EPYC), summing to 3.0 min.", "BoltzTraP2, band interpolation and Boltzmann transport (20 atoms, 52 bands, 3,168 irreducible k-points): 88 s on 32 vCPUs (AMD EPYC).", "Together these used 10 vCPU-hours."]}}